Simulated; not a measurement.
{"formula": "Ti2V4Ge3C3", "space_group": "C2/c", "property": "plasma frequency and Fermi velocity", "method": {"name": "r²SCAN", "program": "The DFT code and BoltzTraP2 26.3.1", "known_error": "In our tests on 28 metals, its plasma frequencies missed the measured ones by 13% in the median and were mostly too high, most of all in the magnets Fe and FeSn, at 1.7 and 2.6 times the measured."}, "notes": ["BoltzTraP2 interpolated the bands from 1469 irreducible k-points. The sums over the Fermi surface are at 300 K, without spin–orbit coupling. The plasma frequency is Drude's, unscreened. All electrons are taken to have one mean free path λ, which isn't calculated. Correlations that make electrons heavier are left out."], "structure": {"cell": {"a": 9.045, "b": 5.23, "c": 12.749, "beta": 103.77}, "sites": [["Ti", "8f", 0.0503, 0.0823, 0.9043], ["V", "8f", 0.1121, 0.4145, 0.0853], ["V", "8f", 0.2224, 0.4176, 0.4146], ["Ge", "4e", 0, 0.5573, 0.25], ["Ge", "8f", 0.1797, 0.0958, 0.2504], ["C", "4c", 0.25, 0.25, 0], ["C", "8f", 0.084, 0.2522, 0.5]], "relaxed_in": "r²SCAN", "starting_structure": "a calculated one from the Open Quantum Materials Database"}, "values": {"plasma_frequency_eV": 3.32, "rms_fermi_velocity_1e5_m_per_s": 3.04, "resistivity_times_mean_free_path_1e-16_ohm_m2": 15.2, "lowest_plasma_frequency_eV": 2.1, "highest_plasma_frequency_eV": 3.86, "resistivity_times_mean_free_path_along_best_axis_1e-16_ohm_m2": 11.8, "resistivity_times_mean_free_path_along_worst_axis_1e-16_ohm_m2": 29.5}, "ground_state": {"method": "r²SCAN", "program": "dft", "energy_above_hull_meV_per_atom": 3, "magnetic_order": "none"}, "notes_on_the_results": {"notes": ["The plasma frequency is 3.86 eV along a, 3.71 along b and 2.10 normal to the ab plane, with a root mean square of 3.32. On their own k-mesh, these sums have 0.56 states per eV and atom at the Fermi level.", "The resistivity times λ is 11.8 × 10⁻¹⁶ Ω m² along a, 12.6 along b and 29.5 normal to the ab plane, with a harmonic mean of 15.2."]}, "run_times": {"this_property": ["r²SCAN single point with band energies, 8 runs (24 atoms, 160 k-points): from 11 s (bands at 72 k-points) to 94 s (bands at 734 k-points) on 16 vCPUs (AMD EPYC), summing to 6.1 min.", "BoltzTraP2, band interpolation and Boltzmann transport, 4 runs (24 atoms, 13 bands): from 5 s (72 irreducible k-points) to 14 s (1,469 irreducible k-points) on 4 vCPUs (AMD EPYC), summing to 29 s.", "Together these used 1.7 vCPU-hours."]}}